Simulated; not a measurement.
{"material": "P6₃/mmc Ti₂GaN(10-11) on Fm-3m ScSb(100)", "family": "joints between two conductors", "design": {"substrate": "ScSb", "film": "Ti2GaN", "fit": 1}, "method": "One abrupt interface between two stoichiometric slabs in vacuum, at 0 K, with the film strained to the substrate. Indices are on the axes of each space group's standard setting. Each crystal was relaxed beforehand in r²SCAN+rVV10 in VASP. The learned potential PET-MAD ranked its faces and endings, and with D3 chose the arrangement, and but for magnetic metals and some other magnets set the film's thinning and inner displacements and each slab's far face, which DFT holds as they are. r²SCAN+rVV10 in our DFT code (PAW, 480 eV, dipole correction) relaxed up to 6 Å on each side of the interface, and the same atoms of each slab alone, for up to three pairs of endings. The values are those of the pair with the highest work of separation less the cost of its two cuts, which is the potential's less what the bare slabs gain in DFT.", "check_against_measurements": {"summary": "The works were compared with published values for 30 pairs. The 6 pairs of solid elements, whose values rest on estimated surface energies, were 0.27 J/m² off (root mean square), but the 24 of a metal on a carbide, nitride or boride, mostly measured as liquid drops and then raised by 28% (the median by which the solid metals' calculated surface energies exceed their liquids' measured surface tensions), were 1.3 J/m² too high on average, and their differences hardly beat predicting none (1.15 against 1.26 J/m²). The work functions of 41 faces, nearly all of elements, were 0.31 eV off, and 0.11 eV too low on average. Works between other compounds, and the distance, are unchecked. About a fifth of the library was added after this comparison: most of its magnets, ordered alloys and semimetals, every crystal of over 24 atoms, and those with Pr, Nd or a noble gas.", "properties": {"work of separation": {"bar": "missed, with an error in a change of 1.18 J/m², against a bar of 0.45 and 1.44 for predicting no change", "least_change_taken_as_resolved": "1.45 J/m²"}, "contact potential": {"bar": "missed, with an error in a change of 0.41 eV, against a bar of 0.30 and 0.82 for predicting no change", "least_change_taken_as_resolved": "0.45 eV"}}}, "warnings": ["Nothing tests how far the two crystals would react in time, or whether this interface could be grown. Other faces, endings or oxygen contents can give very different values."], "substrate": {"formula": "ScSb", "space_group": "Fm-3m", "lattice_lengths_A": [5.872, 5.872, 5.872], "face": "(100)", "cells_in_the_ending": 1, "outer_planes_before_relaxing": "ScSb, ScSb at 2.9 Å", "on_the_relaxed_bare_face": "each element's outermost atom lies at a depth of 0.0 Å for Sb and 0.3 Å for Sc", "bare_work_function_eV": 4.3}, "film": {"formula": "Ti2GaN", "space_group": "P6_3/mmc", "lattice_lengths_A": [2.993, 2.993, 13.243], "face": "(10-11)", "cells_in_the_ending": 1, "outer_planes_before_relaxing": "Ga, Ti at 0.4 Å, TiN at 1.0 Å, Ti at 1.3 Å", "on_the_relaxed_bare_face": "each element's outermost atom lies at a depth of 0.0 Å for Ga, 0.4 Å for Ti and 0.8 Å for N", "note": "The lattice lengths are the unstrained crystal's, and the bare levels the strained film's.", "bare_work_function_eV": 3.97}, "fit": "3 cells of Ti₂GaN(10-11) on 7 of ScSb(100), with [1-210] along [01-3], in 120.7 Å² and 176 atoms; the film is strained by +3.6% and −3.9% in the plane and +0.6% along its normal", "values": {"work_of_separation_J_per_m2": 1.65, "shortest_distance_across_A": 2.61, "contact_potential_eV": -0.33}, "standard_errors": {}, "definitions": {"work_of_separation_J_per_m2": "The energy to part the interface into two relaxed slabs, with the film still strained.", "shortest_distance_across_A": "The shortest distance between an atom of the substrate and one of the film.", "contact_potential_eV": "The film's work function less the substrate's, on the bare faces that join."}, "search": ["the learned potential PET-MAD, with D3's dispersion, relaxed 32 placings of 2 pairs of endings, and has a work of separation of 1.91 J/m² for this one", "ScSb ends, before relaxing and in one cell of its face, in ScSb, ScSb at 2.9 Å", "Ti₂GaN ends, before relaxing and in one cell of its face, in Ga, Ti at 0.4 Å, TiN at 1.0 Å, Ti at 1.3 Å"], "other_endings": ["in the same DFT with Ti₂GaN ending in GaN, Ti at 0.6 Å, TiN at 1.2 Å, Ti at 1.5 Å, which ranks 0.43 J/m² behind: contact potential +0.07 eV and work of separation 1.22 J/m², with a bare work function of 4.36 eV for Ti₂GaN and N–Sc nearest across (its joined cell's furthest atom, of Ga, moved 0.78 Å)"], "bonding": "shortest distance across 2.61 Å (Ga–Sb, the film's atom first); contacts within 1.17 times their covalent radii and 0.7 Å of both atoms' shortest: Ga–Sb 1.7 per nm² at 2.61–2.71 Å, N–Sc 0.8 per nm² at 2.63 Å, Ga–Sc 3.3 per nm² at 2.73–3.27 Å, Ti–Sb 11.6 per nm² at 2.76–3.27 Å, Ti–Sc 9.1 per nm² at 2.91–3.78 Å", "structure": {"cell_A": [[4.152, 8.304, 0.0], [-12.456, 4.152, 0.0], [0.0, 0.0, 36.0]], "symbols": "Sc Sb Sc Sb Sc Sb Sc Sb Sc Sb Sc Sb Sc Sb Sc Sb Sc Sb Sc Sb Sc Sb Sc Sb Sc Sb Sc Sb Sc Sb Sc Sb Sc Sb Sc Sb Sc Sb Sc Sb Sc Sb Sc Sb Sc Sb Sc Sb Sc Sb Sc Sb Sc Sb Sc Sb N Ga Ti Ti N Ti Ti Ga N Ga Ti Ti N Ti Ti Ga N Ga Ti Ti N Ti Ti Ga N Ga Ti Ti N Ti Ti Ga N Ga Ti Ti N Ti Ti Ga N Ga Ti Ti N Ti Ti Ga N Ga Ti Ti N Ti Ti Ga N Ga Ti Ti N Ti Ti Ga N Ga Ti Ti N Ti Ti Ga N Ga Ti Ti N Ti Ti Ga N Ga Ti Ti N Ti Ti Ga N Ga Ti Ti N Ti Ti Ga N Ga Ti Ti N Ti Ti Ga N Ga Ti Ti N Ti Ti Ga N Ga Ti Ti N Ti Ti Ga", "substrate_atoms": 56, "positions_from_the_learned_potential_A": [[-6.23, 6.24, 6.82], [-8.3, 4.16, 6.52], [-8.3, 4.15, 9.56], [-6.23, 6.23, 9.65], [-6.26, 6.23, 12.49], [-8.33, 4.12, 12.65], [-8.26, 4.16, 15.65], [-6.25, 6.34, 15.37], [-6.23, 10.39, 6.82], [-8.3, 8.31, 6.52], [-8.3, 8.31, 9.56], [-6.23, 10.38, 9.65], [-6.23, 10.38, 12.59], [-8.33, 8.32, 12.53], [-8.41, 8.19, 15.39], [-6.38, 10.41, 15.88], [-2.08, 6.24, 6.82], [-4.15, 4.16, 6.52], [-4.15, 4.15, 9.56], [-2.08, 6.23, 9.65], [-2.07, 6.28, 12.48], [-4.14, 4.16, 12.36], [-4.09, 4.31, 15.08], [-1.96, 6.38, 15.36], [-6.23, 2.08, 6.82], [-4.15, 8.31, 6.52], [-4.15, 8.31, 9.56], [-6.23, 2.08, 9.65], [-6.24, 2.09, 12.48], [-4.18, 8.34, 12.52], [-4.19, 8.39, 15.4], [-1.79, 10.24, 15.34], [-10.38, 6.24, 6.82], [-0.0, 0.01, 6.52], [0.0, 0.0, 9.56], [-10.38, 6.23, 9.65], [-10.37, 6.19, 12.59], [-8.29, 12.43, 12.56], [3.95, 8.25, 15.4], [-10.52, 6.09, 15.64], [2.07, 6.24, 6.82], [-0.0, 4.16, 6.52], [0.0, 4.15, 9.56], [2.08, 6.23, 9.65], [2.07, 6.24, 12.58], [0.02, 4.15, 12.49], [0.04, 4.19, 15.29], [2.08, 6.09, 16.1], [-2.08, 2.08, 6.82], [-0.0, 8.31, 6.52], [0.0, 8.31, 9.56], [-2.08, 2.08, 9.65], [-2.06, 2.05, 12.57], [0.02, 8.31, 12.6], [0.42, 8.35, 15.6], [-2.0, 2.25, 15.61], [-6.25, 5.3, 29.48], [-10.15, 5.43, 29.33], [1.02, 3.6, 28.95], [-6.25, 3.57, 28.71], [-0.79, 2.75, 28.53], [-7.62, 5.96, 28.32], [-1.18, 4.65, 27.79], [-3.84, 4.19, 27.39], [-7.51, 4.19, 27.22], [-9.82, 6.98, 26.93], [-0.06, 2.38, 26.53], [-6.02, 5.19, 26.09], [-0.5, 4.31, 25.89], [-8.81, 4.81, 25.72], [-2.31, 3.46, 25.25], [-4.99, 3.0, 24.93], [-7.3, 5.79, 24.63], [-10.96, 5.8, 24.44], [0.18, 3.96, 23.99], [-7.15, 4.0, 23.56], [-1.63, 3.13, 23.36], [-8.56, 6.41, 23.14], [-3.46, 2.27, 22.72], [-4.76, 4.59, 22.35], [-8.45, 4.64, 22.1], [-10.71, 7.45, 21.78], [-0.94, 2.77, 21.47], [-6.94, 5.61, 21.04], [-1.39, 4.72, 20.85], [-9.73, 5.25, 20.6], [-3.2, 3.82, 20.25], [-5.84, 3.43, 19.88], [-8.2, 6.26, 19.52], [0.56, 2.07, 19.28], [-0.73, 4.38, 18.99], [-8.06, 4.46, 18.65], [-2.49, 3.55, 18.38], [-9.55, 6.88, 18.11], [-4.19, 2.63, 17.63], [-5.63, 4.82, 17.5], [-3.48, 10.83, 29.48], [-7.39, 10.96, 29.33], [-0.37, 0.83, 28.95], [-3.48, 9.1, 28.71], [1.97, 8.29, 28.53], [-9.01, 3.19, 28.32], [-2.56, 1.88, 27.79], [-1.07, 9.73, 27.39], [-4.74, 9.72, 27.22], [-11.2, 4.21, 26.93], [2.71, 7.92, 26.53], [-3.25, 10.72, 26.09], [-1.89, 1.54, 25.89], [-6.04, 10.34, 25.72], [0.45, 8.99, 25.25], [-2.22, 8.54, 24.93], [-8.68, 3.02, 24.63], [-8.19, 11.34, 24.44], [-1.2, 1.19, 23.99], [-4.38, 9.53, 23.56], [1.14, 8.66, 23.36], [-9.95, 3.65, 23.14], [-0.69, 7.83, 22.72], [-1.98, 10.14, 22.27], [-5.67, 10.14, 22.07], [-12.13, 4.6, 21.78], [1.82, 8.31, 21.43], [-8.32, 2.86, 21.04], [-2.74, 1.9, 20.79], [-6.93, 10.75, 20.56], [-0.4, 9.38, 20.11], [-3.04, 9.08, 19.92], [-9.61, 3.47, 19.53], [3.44, 7.73, 19.27], [-2.09, 1.61, 18.8], [-5.27, 10.02, 18.44], [0.28, 8.95, 18.09], [-10.8, 4.14, 18.0], [-1.61, 8.15, 17.65], [-6.98, 2.34, 17.7], [-4.86, 8.07, 29.48], [-8.77, 8.2, 29.33], [2.4, 6.36, 28.95], [-4.87, 6.34, 28.71], [0.59, 5.52, 28.53], [-6.24, 8.73, 28.32], [0.21, 7.41, 27.79], [-2.45, 6.96, 27.39], [-6.13, 6.95, 27.22], [-8.44, 9.75, 26.93], [1.32, 5.15, 26.53], [-4.64, 7.95, 26.09], [0.88, 7.08, 25.89], [-7.42, 7.57, 25.72], [-0.93, 6.23, 25.25], [-3.6, 5.77, 24.93], [-5.91, 8.56, 24.63], [-9.57, 8.57, 24.44], [1.57, 6.73, 23.99], [-5.77, 6.76, 23.56], [-0.25, 5.9, 23.36], [-7.18, 9.18, 23.14], [-2.09, 5.06, 22.75], [-3.38, 7.38, 22.31], [-7.03, 7.41, 22.07], [-9.35, 10.14, 21.79], [0.41, 5.58, 21.47], [-5.51, 8.36, 20.93], [0.01, 7.47, 20.77], [-8.28, 8.01, 20.55], [-1.88, 6.67, 20.21], [-4.61, 6.0, 19.88], [-6.82, 8.99, 19.43], [1.95, 4.81, 19.41], [0.67, 7.1, 18.81], [-6.75, 7.2, 18.28], [-1.13, 6.26, 18.34], [-8.19, 9.7, 18.05], [-2.91, 5.39, 17.77], [-4.17, 7.69, 18.07]], "relaxed_positions_A": [[-6.23, 6.24, 6.82], [-8.3, 4.16, 6.52], [-8.3, 4.15, 9.56], [-6.23, 6.23, 9.65], [-6.25, 6.24, 12.52], [-8.31, 4.12, 12.64], [-8.24, 4.17, 15.69], [-6.23, 6.35, 15.4], [-6.23, 10.39, 6.82], [-8.3, 8.31, 6.52], [-8.3, 8.31, 9.56], [-6.23, 10.38, 9.65], [-6.24, 10.38, 12.6], [-8.32, 8.3, 12.51], [-8.41, 8.18, 15.37], [-6.37, 10.4, 15.9], [-2.08, 6.24, 6.82], [-4.15, 4.16, 6.52], [-4.15, 4.15, 9.56], [-2.08, 6.23, 9.65], [-2.05, 6.28, 12.48], [-4.14, 4.17, 12.37], [-4.07, 4.3, 15.11], [-1.93, 6.36, 15.36], [-6.23, 2.08, 6.82], [-4.15, 8.31, 6.52], [-4.15, 8.31, 9.56], [-6.23, 2.08, 9.65], [-6.22, 2.07, 12.49], [-4.16, 8.34, 12.51], [-4.16, 8.36, 15.43], [-1.8, 10.27, 15.39], [-10.38, 6.24, 6.82], [-0.0, 0.01, 6.52], [0.0, 0.0, 9.56], [-10.38, 6.23, 9.65], [-10.37, 6.18, 12.59], [-8.3, 12.43, 12.54], [3.96, 8.25, 15.42], [-10.51, 6.08, 15.62], [2.07, 6.24, 6.82], [-0.0, 4.16, 6.52], [0.0, 4.15, 9.56], [2.08, 6.23, 9.65], [2.09, 6.22, 12.58], [0.02, 4.15, 12.49], [0.06, 4.17, 15.31], [2.09, 6.08, 16.06], [-2.08, 2.08, 6.82], [-0.0, 8.31, 6.52], [0.0, 8.31, 9.56], [-2.08, 2.08, 9.65], [-2.07, 2.06, 12.56], [0.04, 8.3, 12.56], [0.4, 8.33, 15.53], [-1.99, 2.23, 15.6], [-6.27, 5.31, 29.49], [-10.18, 5.44, 29.34], [1.0, 3.61, 28.96], [-6.27, 3.58, 28.72], [-0.82, 2.77, 28.54], [-7.65, 5.98, 28.33], [-1.2, 4.66, 27.8], [-3.86, 4.21, 27.4], [-7.53, 4.2, 27.23], [-9.84, 6.99, 26.94], [-0.08, 2.4, 26.54], [-6.04, 5.2, 26.1], [-0.53, 4.32, 25.9], [-8.83, 4.82, 25.73], [-2.34, 3.47, 25.26], [-5.01, 3.02, 24.94], [-7.32, 5.81, 24.64], [-10.98, 5.82, 24.45], [0.16, 3.97, 24.0], [-7.17, 4.01, 23.57], [-1.65, 3.14, 23.37], [-8.59, 6.43, 23.15], [-3.48, 2.29, 22.73], [-4.78, 4.61, 22.4], [-8.48, 4.65, 22.11], [-10.73, 7.44, 21.82], [-0.96, 2.78, 21.48], [-6.96, 5.63, 21.04], [-1.41, 4.73, 20.85], [-9.75, 5.27, 20.6], [-3.21, 3.83, 20.26], [-5.85, 3.42, 19.95], [-8.21, 6.28, 19.52], [0.56, 2.08, 19.29], [-0.72, 4.38, 19.0], [-8.07, 4.47, 18.65], [-2.47, 3.56, 18.37], [-9.56, 6.88, 18.1], [-4.18, 2.63, 17.65], [-5.63, 4.82, 17.56], [-3.5, 10.85, 29.49], [-7.41, 10.98, 29.34], [-0.39, 0.84, 28.96], [-3.51, 9.12, 28.72], [1.95, 8.3, 28.54], [-9.03, 3.21, 28.33], [-2.58, 1.89, 27.8], [-1.09, 9.74, 27.4], [-4.77, 9.74, 27.23], [-11.23, 4.23, 26.94], [2.69, 7.93, 26.54], [-3.28, 10.74, 26.1], [-1.91, 1.56, 25.9], [-6.06, 10.36, 25.73], [0.43, 9.01, 25.26], [-2.24, 8.55, 24.94], [-8.7, 3.04, 24.64], [-8.21, 11.36, 24.45], [-1.22, 1.21, 24.0], [-4.4, 9.55, 23.57], [1.11, 8.68, 23.37], [-9.97, 3.66, 23.15], [-0.71, 7.85, 22.73], [-1.99, 10.16, 22.34], [-5.69, 10.16, 22.09], [-12.13, 4.62, 21.84], [1.81, 8.32, 21.44], [-8.33, 2.88, 21.05], [-2.75, 1.92, 20.79], [-6.96, 10.77, 20.57], [-0.4, 9.38, 20.13], [-3.05, 9.05, 19.98], [-9.63, 3.48, 19.54], [3.42, 7.74, 19.27], [-2.09, 1.6, 18.81], [-5.29, 10.04, 18.47], [0.32, 8.94, 18.09], [-10.79, 4.16, 18.0], [-1.58, 8.14, 17.65], [-6.96, 2.31, 17.77], [-4.89, 8.08, 29.49], [-8.79, 8.21, 29.34], [2.38, 6.38, 28.96], [-4.89, 6.35, 28.72], [0.57, 5.53, 28.54], [-6.26, 8.74, 28.33], [0.19, 7.43, 27.8], [-2.47, 6.97, 27.4], [-6.15, 6.97, 27.23], [-8.46, 9.76, 26.94], [1.3, 5.17, 26.54], [-4.66, 7.97, 26.1], [0.86, 7.09, 25.9], [-7.44, 7.59, 25.73], [-0.95, 6.24, 25.26], [-3.63, 5.78, 24.94], [-5.93, 8.57, 24.64], [-9.6, 8.59, 24.45], [1.55, 6.74, 24.0], [-5.79, 6.78, 23.57], [-0.27, 5.91, 23.37], [-7.2, 9.2, 23.15], [-2.1, 5.07, 22.75], [-3.4, 7.38, 22.35], [-7.06, 7.42, 22.08], [-9.36, 10.16, 21.84], [0.41, 5.59, 21.48], [-5.53, 8.38, 20.94], [0.0, 7.47, 20.78], [-8.31, 8.03, 20.56], [-1.88, 6.68, 20.21], [-4.62, 6.03, 19.89], [-6.85, 9.02, 19.43], [1.94, 4.8, 19.41], [0.68, 7.09, 18.8], [-6.74, 7.21, 18.3], [-1.11, 6.24, 18.33], [-8.21, 9.74, 18.06], [-2.93, 5.41, 17.78], [-4.16, 7.72, 18.08]], "largest_force_eV_per_A": 0.028}, "run_times": ["structure search with the learned potential PET-MAD and D3 (176 atoms): 219 s on 16 vCPUs (AMD EPYC).", "r²SCAN+rVV10 relaxation of a slab in our DFT code, 5 runs (56 to 176 atoms): 63 to 656 s each on 16 vCPUs (Intel Xeon).", "r²SCAN+rVV10 single point of a slab in our DFT code, 2 runs (176 atoms): 263 to 300 s each on 60 vCPUs (AMD EPYC).", "r²SCAN+rVV10 single point of a slab in our DFT code, 3 runs (56 to 120 atoms): 40 to 236 s each on 16 vCPUs (Intel Xeon)."]}